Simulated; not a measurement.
{"formula": "HgInBF4", "space_group": "C2/m", "property": "band gap", "method": {"name": "HSE06, without phonons or spin–orbit coupling, but for the values that name the coupling", "program": "dft", "known_error": "In our tests on 150 semiconductors to which it gave 1 to 4 eV, HSE06 missed the measured gap by 0.3 eV on average, and was up to about 1 eV too narrow in ionic ones."}, "notes": ["HSE06's band edges were sought on its k-mesh, at points where the ground state's bands lie at or near their edges, and where its own levels pointed to a narrower gap. So a place that symmetry doesn't fix is usually taken from those bands, and is only rough.", "The change that spin–orbit coupling makes to the gap is from HSE06 made self-consistent with it.", "In our tests on 16 gaps under 4 eV, HSE06 with the coupling was 0.2 eV narrower than measured on average, and it can be 1 eV narrower in an ionic crystal.", "Coordinates of k are in the reciprocal axes of the conventional cell."], "caution": "The crystal's structure or ground state is in some doubt; see the notes after the results.", "structure": {"cell": {"a": 12.844, "b": 5.621, "c": 7.108, "beta": 115.8}, "sites": [["Hg", "4i", 0.0744, 0, 0.2334], ["In", "4i", 0.2934, 0, 0.7081], ["B", "4i", 0.3625, 0, 0.2097], ["F", "4i", 0.2525, 0, 0.037], ["F", "4i", 0.4454, 0, 0.1311], ["F", "8j", 0.1254, 0.2966, 0.6692]], "relaxed_in": "r²SCAN+rVV10", "starting_structure": "a calculated one from the Alexandria database"}, "values": {"band_gap_eV": 1.0, "gap_type": "indirect", "valence_top_at": "zone-boundary point k = (1, 0, 0)", "conduction_bottom_at": "near k = (1, 0.3, −0.5)", "least_direct_gap_eV": 1.08, "least_direct_gap_at": "zone-boundary point k = (0, 0, 0.5)", "band_gap_with_spin_orbit_eV": 0.93, "least_direct_gap_with_spin_orbit_eV": 1.02}, "ground_state": {"method": "r²SCAN+rVV10", "program": "dft", "energy_above_hull_meV_per_atom": 43, "band_gap_eV": 0.92, "band_gap_with_spin_orbit_eV": 0.84, "magnetic_order": "none"}, "notes_on_the_results": {"notes": ["The remaining notes are on the crystal's structure and ground state.", "The crystal's strongest bonds, judged by their lengths, formed layers before its relaxation, and now form a three-dimensional network."]}, "run_times": {"this_property": ["HSE06 single point with band energies, 2 runs (14 atoms): 15 s (16 k-points, bands at 2 k-points) and 31 s (75 k-points, bands at 5 k-points) on 16 vCPUs (Intel Xeon).", "HSE06+SOC single point with band energies (14 atoms, 16 k-points, bands at 2 k-points): 88 s on 16 vCPUs (Intel Xeon).", "Together these used 36 vCPU-minutes."]}}